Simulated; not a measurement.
{"formula": "BaAsS2", "space_group": "C2", "property": "relaxed structure and formation energy", "method": {"name": "r²SCAN+rVV10", "program": "dft"}, "notes": ["A learned potential took the relaxation's first steps, and DFT finished it. No distortion of lower symmetry was looked for, except any that an order of spins or orbitals brings, so the crystal may be unstable against one.", "The hull is built from a list of measured and predicted phases of these elements, in the same method. Most of those were relaxed by a learned potential and then loosely by DFT, which in a few left the potential's cell as it was.", "A label such as S1 counts that element's sites, in the structure's order.", "The formation energy is relative to bcc Ba, grey As and orthorhombic S₈.", "The gap in r²SCAN+rVV10 is typically 20 to 30% too narrow, by our tests."], "caution": "Some of these results are doubtful; see the notes after them.", "structure": {"cell": {"a": 11.984, "b": 6.264, "c": 5.898, "beta": 90.68}, "sites": [["Ba", "4c", 0.177, 0, 0.2455], ["As", "4c", 0.0108, 0.4825, 0.7082], ["S", "4c", 0.0785, 0.1538, 0.7483], ["S", "4c", 0.1772, 0.4954, 0.2496]], "relaxed_in": "r²SCAN+rVV10", "before_relaxation": {"source": "a calculated one from the Alexandria database", "space_group": "C2", "cell": {"a": 12.187, "b": 6.364, "c": 5.991, "beta": 90.55}, "sites": [["Ba", "4c", 0.1761, 0, 0.246], ["As", "4c", 0.0114, 0.4699, 0.7081], ["S", "4c", 0.0766, 0.1406, 0.7476], ["S", "4c", 0.1762, 0.4924, 0.251]]}}, "values": {"formation_energy_eV_per_atom": -1.318, "energy_above_hull_meV_per_atom": 70, "cohesive_energy_eV_per_atom": 4.18, "band_gap_eV": 1.54, "gap_is_direct": false, "least_direct_gap_eV": 1.99, "density_g_per_cm3": 4.15, "volume_Å3_per_atom": 27.67, "magnetic_order": "none", "dimensions_of_bonding": 3, "is_polar": true, "nearest_neighbours_Å": {"As–S": 2.22, "Ba–S": 3.1}, "neighbours": {"Ba": "8 S at 3.10 to 3.65 Å and 2 As at 3.75 and 3.78 Å [1 more As at 3.96 Å]", "As": "2 S at 2.22 and 2.27 Å, 1 As at 2.47 Å and 2 Ba at 3.75 and 3.78 Å", "S1": "1 As at 2.22 Å and 4 Ba at 3.21 to 3.65 Å", "S2": "1 As at 2.27 Å and 4 Ba at 3.10 to 3.44 Å"}, "lowest_mixture_of_other_formulas": [{"formula": "Ba2As2S5", "space_group": "Pca2_1", "share_of_atoms": 0.75, "formation_energy_eV_per_atom": -1.307, "structure_is_from": "the Materials Project"}, {"formula": "BaS", "space_group": "Fm-3m", "share_of_atoms": 0.167, "formation_energy_eV_per_atom": -2.448, "structure_is_from": "the Materials Project"}, {"formula": "As", "share_of_atoms": 0.083}], "energy_above_that_mixture_meV_per_atom": 70}, "notes_on_the_results": {"notes": ["Through its 8 S, Ba shares faces with 4 Ba, edges with 4 Ba, and corners with 4 Ba. That count leaves out As.", "Another structure of this formula, one from Alexandria in space group P2_1/c, lies 42 meV per atom below the crystal. That structure has a formation energy of −1.360 eV per atom and 27.7 Å³ per atom, and is listed with 16 atoms in its primitive cell. On its own mesh of k-points, that structure's gap is 1.6 eV in r²SCAN+rVV10.", "No moments survive from a start with parallel spins.", "The band gap is indirect, from the zone-boundary point k = (1, 0, −0.5) to the zone-boundary point k = (0.5, 0.5, 0). The least direct gap lies at the zone-boundary point k = (0.5, 0.5, 0). Here k is in the reciprocal axes of the conventional cell."], "on_the_method": {"known_error": "On compounds with a large volume per atom in our tests, it missed measured formation enthalpies by 0.06 eV per atom and volumes by 1.7% on average. Its competing phases and elements may have used any of our builds. Put on one zero, their energies agreed within 0.13 meV per atom in nine of ten, but about one magnetic run in fifty ended in another state."}}, "run_times": {"relaxation_and_ground_state": ["The learned potential PET-MAD, first guess at the structure, which DFT may not use (8 atoms): 10 s on 4 vCPUs (AMD EPYC).", "r²SCAN+rVV10 single point, 2 runs (8 atoms): 18 s (192 k-points) and 19 s (48 k-points, spin-polarised) on 4 vCPUs (AMD EPYC).", "r²SCAN+rVV10 relaxation (8 atoms, 48 k-points, 7 steps): 22 s on 4 vCPUs (AMD EPYC).", "r²SCAN+rVV10 single point with band energies (8 atoms, 48 k-points, bands at 80 k-points): 10 s on 16 vCPUs (AMD EPYC).", "r²SCAN+rVV10 single point with band energies (8 atoms, 48 k-points, bands at 28 k-points): 14 s on 4 vCPUs (AMD EPYC).", "Together these used 8.2 vCPU-minutes."]}}